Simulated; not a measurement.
{"formula": "Li3MnU3S8", "space_group": "R-3m", "property": "band gap", "method": {"name": "HSE06, without phonons or spin–orbit coupling", "program": "dft", "known_error": "We have no test on such magnets, and in our tests on four magnetic dioxides of actinides HSE06 missed the measured gap by 0.3 eV on average."}, "notes": ["The least direct gap is taken within one spin.", "HSE06 can hold up moments and open a false gap in a compound that is really a metal, as many with one d electron or a mixed valence are.", "HSE06 with spin–orbit coupling isn't set up here for magnets.", "Spin–orbit coupling, which is left out, splits a partly filled f shell, and may change this gap markedly.", "Coordinates of k are in the reciprocal axes of the conventional cell.", "The remaining notes are on the crystal's structure and ground state.", "A partly filled 5f shell has several states in r²SCAN, and a calculation can end in one that is up to 0.1 eV per atom above the lowest, with another gap and another ranking of the magnetic orders.", "The ground state's moments on uranium are the spins alone, without the orbital moments that spin–orbit coupling brings. The real moments on uranium, and their order, may be quite different, or they may vanish.", "r²SCAN puts the filled 5f levels of uranium too high and the empty ones too low, which can close a gap, and then makes its magnetic order unreliable.", "Without a U, r²SCAN can turn an insulating sulfide or selenide with moments into a metal, as r²SCAN did GaV₄S₈ in our tests, though most such metals had no gap in HSE06 either.", "r²SCAN can give a metal moments that are too large, or that the real one lacks, and can choose the wrong order."], "caution": "Some of these results are doubtful; see the notes after them.", "structure": {"cell": {"a": 7.829, "c": 18.377}, "sites": [["Li", "9d", 0.5, 0, 0.5], ["Mn", "3a", 0, 0, 0], ["U", "9e", 0.5, 0, 0], ["S", "6c", 0, 0, 0.2483], ["S", "18h", 0.1611, 0.8389, 0.0796]], "relaxed_in": "r²SCAN", "starting_structure": "a calculated one from the Alexandria database"}, "values": {"band_gap_eV": 0.64, "gap_type": "indirect", "valence_top_at": "zone-boundary point k = (0, 0, 1.5)", "conduction_bottom_at": "zone-boundary point k = (0.5, 0, 0.5)", "least_direct_gap_eV": 0.67, "least_direct_gap_at": "Γ", "band_gap_with_spin_orbit_eV": null}, "ground_state": {"method": "r²SCAN", "program": "dft", "energy_above_hull_meV_per_atom": 50, "band_gap_eV": 0.0, "band_gap_with_spin_orbit_eV": 0.0, "magnetic_order": "ferromagnetic", "kind_of_order_is_decided_in_this_method": false}, "notes_on_the_results": {"notes": ["Both edges belong to the majority spin.", "HSE06's state is the lower of two that were found with the d or f orbitals filled differently, by 15 meV per atom.", "The structure was relaxed as a metal's, since r²SCAN leaves it no gap.", "The remaining notes are on the crystal's structure and ground state.", "The magnetic order is undecided, since the lowest states are too close to rank with confidence."]}, "run_times": {"this_property": ["HSE06 single point with band energies (15 atoms, 4×4×4 k-mesh, bands at 4 k-points, spin-polarised): 11 min on 16 vCPUs (Intel Xeon).", "HSE06 single point with band energies, 2 runs (15 atoms, 4×4×4 k-mesh, spin-polarised): 21 min (bands at 7 k-points) and 22 min (bands at 4 k-points) on 32 vCPUs (AMD EPYC).", "PBEsol+U single point, 2 runs (15 atoms, 2×2×2 k-mesh, spin-polarised): 19 to 22 s each on 4 vCPUs (Intel Xeon).", "PBEsol+U search for the lowest filling of the orbitals (15 atoms, 2×2×2 k-mesh, spin-polarised, light settings): 7.7 min on 4 vCPUs (Intel Xeon).", "Together these used 26 vCPU-hours."]}}